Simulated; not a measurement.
{"formula": "Cs3HTe", "space_group": "Pm-3m", "property": "relaxed structure and formation energy", "method": {"name": "r²SCAN+rVV10", "program": "dft"}, "notes": ["The values with spin–orbit coupling rest on a further run, with no atom moved. All the others leave it out.", "The hull is built from a list of measured and predicted phases of these elements, in the same method. Most of those were relaxed by a learned potential and then loosely by DFT, which in a few left the potential's cell as it was.", "The formation energy leaves out zero-point energy, which matters with so much hydrogen.", "The formation energy is relative to bcc Cs, H₂ molecules and trigonal Te.", "The gap in r²SCAN+rVV10 is typically 20 to 30% too narrow, by our tests.", "With spin–orbit coupling a gap in r²SCAN+rVV10 is usually too narrow, so it needn't be nearer the real one than the gap without."], "values": {"formation_energy_eV_per_atom": -0.897, "energy_above_hull_meV_per_atom": 12, "cohesive_energy_eV_per_atom": 2.33, "band_gap_eV": 2.73, "gap_is_direct": false, "least_direct_gap_eV": 2.76, "density_g_per_cm3": 4.45, "volume_Å3_per_atom": 39.33, "magnetic_order": "none", "formation_energy_with_spin_orbit_eV_per_atom": -0.895, "band_gap_with_spin_orbit_eV": 2.55, "least_direct_gap_with_spin_orbit_eV": 2.55, "dimensions_of_bonding": 3, "is_polar": false, "nearest_neighbours_Å": {"Cs–H": 2.91, "Cs–Te": 4.11}, "neighbours": {"Cs": "2 H at 2.91 Å (180° apart), 8 Cs at 4.11 Å and 4 Te at 4.11 Å [CsH₂Te₄ octahedron]", "H": "6 Cs at 2.91 Å", "Te": "12 Cs at 4.11 Å"}, "lowest_mixture_of_other_formulas": [{"formula": "Cs2Te", "space_group": "Pnma", "share_of_atoms": 0.6, "formation_energy_eV_per_atom": -1.257, "structure_is_from": "the Materials Project"}, {"formula": "CsH", "space_group": "Pm-3m", "share_of_atoms": 0.4, "formation_energy_eV_per_atom": -0.3, "structure_is_from": "the Materials Project"}], "energy_above_that_mixture_meV_per_atom": -23}, "structure": {"cell": {"a": 5.815}, "sites": [["Cs", "3c", 0, 0.5, 0.5], ["H", "1b", 0.5, 0.5, 0.5], ["Te", "1a", 0, 0, 0]], "relaxed_in": "r²SCAN+rVV10", "before_relaxation": {"source": "a calculated one from the Open Quantum Materials Database", "space_group": "Pnma", "cell": {"a": 8.665, "b": 12.04, "c": 8.429}, "sites": [["Cs", "4c", 0.0087, 0.25, 0.0628], ["Cs", "8d", 0.2057, 0.035, 0.7056], ["H", "4a", 0, 0, 0], ["Te", "4c", 0.448, 0.25, 0.9883]]}}, "notes_on_the_results": {"notes": ["DFT reaches this structure both by itself and after a learned potential has taken the relaxation's first steps. No distortion of lower symmetry was looked for, except any that an order of spins or orbitals brings, so the crystal may be unstable against one.", "The crystal's relaxation began in space group Pnma with 20 atoms in the primitive cell, and ended within 0.03 Å of the higher symmetry of space group Pm-3m.", "The crystal lies 12 meV per atom above another structure of this formula, one from Alexandria in space group P6_3/mmc. That structure has a formation energy of −0.909 eV per atom and 38.5 Å³ per atom, and is listed with 10 atoms in its primitive cell. On its own mesh of k-points, that structure's gap is 2.9 eV in r²SCAN+rVV10.", "The CsH in the mixture lies 7 meV per atom below a measured form, which is in space group Fm-3m (COD 9008622).", "No moments survive from a start with parallel spins.", "The band gap is indirect, from R to Γ. The least direct gap lies at Γ."], "on_the_method": {"known_error": "On compounds with a large volume per atom in our tests, it missed measured formation enthalpies by 0.06 eV per atom and volumes by 1.7% on average. Its competing phases and elements may have used any of our builds. Put on one zero, their energies agreed within 0.13 meV per atom in nine of ten, but about one magnetic run in fifty ended in another state."}}, "run_times": {"relaxation_and_ground_state": ["The learned potential PET-MAD, first guess at the structure, which DFT may not use (20 atoms): 22 s on 4 vCPUs (AMD EPYC).", "r²SCAN+rVV10 single point, 2 runs (20 atoms, 18 k-points, spin-polarised): 9 s each on 16 vCPUs (AMD EPYC).", "r²SCAN+rVV10 single point, 2 runs (5 atoms): 5 s (32 k-points) and 8 s (54 k-points, spin-polarised) on 4 vCPUs (Intel Xeon).", "r²SCAN+rVV10 relaxation, 4 runs (20 atoms): from 7 s (18 k-points, 2 steps) to 19 s (18 k-points, 8 steps) on 16 vCPUs (AMD EPYC), summing to 51 s.", "r²SCAN+rVV10 relaxation, 2 runs (5 atoms): 10 s (54 k-points, 3 steps) and 17 s (256 k-points, 4 steps) on 4 vCPUs (Intel Xeon).", "r²SCAN+rVV10 single point with band energies, 2 runs (5 atoms, 54 k-points): 5 s (bands at 4 k-points) and 9 s (bands at 19 k-points) on 4 vCPUs (Intel Xeon).", "r²SCAN+rVV10+SOC single point with band energies (5 atoms, 32 k-points, bands at 7 k-points): 14 s on 4 vCPUs (Intel Xeon).", "r²SCAN+rVV10+SOC single point with band energies (5 atoms, 32 k-points, with a search for the band edges over many further k-points): 5 s on 16 vCPUs (AMD EPYC).", "Together these used 26 vCPU-minutes."]}}